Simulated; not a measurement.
{"formula": "Y", "space_group": "P6_3/mmc", "property": "phonon spectrum", "method": {"name": "harmonic phonons by finite displacements in r²SCAN", "program": "The DFT code for the forces and phonopy 4.13 for the interpolation, with our own scripts for the force constants and sums", "known_error": "In our tests on crystals that r²SCAN makes magnetic metals, the highest optical frequency at Γ, without any longitudinal shift, was typically 4% from the measured one and at worst 19% (12 crystals), but it gave a stable ferromagnet (hcp Co) a large imaginary mode in two programs."}, "notes": ["The force constants are from frozen waves at 8 distinct wavevectors, on a superlattice that is at least 11 Å across.", "The electrons are smeared by 0.15 eV, which weakens any anomaly that comes from the Fermi surface.", "The sums over the modes are given whether or not the crystal survives to each temperature, and leave out anharmonicity, thermal expansion, the electrons' part and the spins' part.", "The k-points can move a metal's low modes far: in our tests a denser mesh raised one by half in one metal, and made a large imaginary one real in another.", "The spectrum is that of this magnetic state, and weak moments that the real metal lacks could hide an instability.", "An instability that the Fermi surface causes between the calculated wavevectors could be missed, as could a weak one to a uniform strain.", "The Debye temperature is that of a Debye spectrum with the same mean frequency, and can lie far from the usual one, which rests on the sound waves.", "The dispersion's lines are in the reciprocal axes of the conventional cell, and run from Γ up to the wave that doubles the primitive cell. A point with * is interpolated, which is least sure for the lowest branches, and can make a real mode imaginary.", "The remaining notes are on the crystal's structure and ground state.", "r²SCAN can give a metal moments that are too large, or that the real one lacks, and can choose the wrong order."], "caution": "The crystal's structure or ground state is in some doubt; see the notes after the results.", "structure": {"cell": {"a": 3.641, "c": 5.879}, "sites": [["Y", "2c", "1/3", "2/3", 0.25]], "relaxed_in": "r²SCAN", "starting_structure": "a measured one from the Crystallography Open Database"}, "values": {"has_imaginary_modes": false, "highest_frequency_cm-1": 151, "optical_frequencies_at_gamma_cm-1": [93, 93, 124], "frequencies_at_zone_boundary_cm-1": {"A": [64, 64, 64, 64, 105, 105], "M": [85, 85, 116, 130, 135, 144], "L": [99, 99, 111, 111, 151, 151]}, "dispersion_cm-1": {"(ζ, 0, 0)": {"ζ = 0": [0, 0, 0, 93, 93, 124], "ζ = 1/8*": [32, 32, 58, 101, 109, 123], "ζ = 1/4": [60, 60, 103, 118, 119, 131], "ζ = 3/8*": [79, 79, 117, 125, 131, 141], "ζ = 1/2": [85, 85, 116, 130, 135, 144]}, "(ζ, ζ, 0)": {"ζ = 0": [0, 0, 0, 93, 93, 124], "ζ = 1/6*": [70, 77, 101, 118, 126, 137], "ζ = 1/4": [94, 108, 113, 115, 138, 143], "ζ = 1/3*": [107, 107, 122, 122, 138, 140], "ζ = 1/2": [85, 85, 116, 130, 135, 144]}, "(0, 0, ζ)": {"ζ = 0": [0, 0, 0, 93, 93, 124], "ζ = 1/8*": [17, 17, 33, 91, 91, 124], "ζ = 1/4*": [34, 34, 63, 85, 85, 122], "ζ = 3/8*": [50, 50, 76, 76, 87, 116], "ζ = 1/2": [64, 64, 64, 64, 105, 105]}}, "density_of_states": {"bin_width_cm-1": 10, "percent_of_modes": [0, 0, 0, 1, 1, 2, 3, 6, 14, 10, 9, 12, 12, 13, 14, 2]}, "mean_frequency_cm-1": 110, "debye_temperature_of_the_mean_frequency_K": 210, "widest_gap_cm-1": 0, "zero_point_energy_meV_per_atom": 20.4, "vibrational_free_energy_meV_per_atom": {"50 K": 20, "100 K": 14, "200 K": -13, "298 K": -51, "600 K": -213, "1000 K": -487}, "vibrational_entropy_J_per_K_mol_atoms": {"50 K": 5.7, "100 K": 17.1, "200 K": 32.5, "298 K": 42.1, "600 K": 59.3, "1000 K": 72.0}, "isochoric_heat_capacity_J_per_K_mol_atoms": {"50 K": 11.8, "100 K": 20.2, "200 K": 23.6, "298 K": 24.3, "600 K": 24.8, "1000 K": 24.9}, "isochoric_specific_heat_at_298_K_J_per_g_K": 0.274, "mean_on_site_force_constant_N_per_m": {"Y": 67}, "rms_displacement_along_one_axis_at_298_K_Å": {"Y": 0.097}, "rms_displacement_along_one_axis_at_0_K_Å": {"Y": 0.043}, "rms_displacement_by_axis_at_298_K_Å": {"Y": {"c": 0.1, "perpendicular to c": 0.096}}}, "measured": ["The measured heat capacity is 26.57 J/(K·mol of atoms), at 298 K, by drop calorimetry (Berg et al., Ames Laboratory Contribution No. 1058, 1961).", "The measured standard entropy is 44.4 J/(K·mol of atoms), at 298 K (quoted by the CRC Handbook of Chemistry and Physics, 2000).", "A measured heat capacity is at constant pressure, and so tends to lie above one at constant volume. It also includes any share of the spins and of the conduction electrons.", "A measured entropy includes any share of the spins and of the conduction electrons, and what expansion adds, which a value at a fixed volume leaves out.", "Measured: Debye temperature 256 K (low temperature).", "Measured: Debye temperature 218 K.", "Measured: Debye temperature 258 K (α, 0 K, from elastic constants).", "Measured: heat capacity 26.53 J/(mol K) (hexagonal).", "Measured: heat capacity 26 J/(mol K) (293 K).", "Measured: heat capacity 26.4 J/(mol K), or 26.4 J/(K·mol of atoms) (298 K).", "Measured: standard entropy 44.4 J/(mol K) (α, 298 K).", "Measured: standard entropy 44.5 J/(mol K), or 44.5 J/(K·mol of atoms) (α, 298 K)."], "ground_state": {"method": "r²SCAN", "program": "dft", "energy_above_hull_meV_per_atom": 0, "magnetic_order": "ferromagnetic"}, "notes_on_the_results": {"notes": ["The zone's boundary is listed only where a wave doubles the cell. The softest mode there moves the atoms mostly perpendicular to c.", "The spectrum has no gap wider than 6 cm⁻¹.", "The forces are those of its calculated ferromagnetic order at 0 K.", "The remaining notes are on the crystal's structure and ground state.", "Learned potentials relaxed some other structures of this formula and put them higher, and DFT didn't calculate them, so one may still be lower."]}, "run_times": {"this_property": ["r²SCAN single point (2 atoms, 4,800 k-points, spin-polarised): 39 s on 4 vCPUs (AMD EPYC).", "r²SCAN single point, 9 runs (spin-polarised): from 52 s (2 atoms, 4,800 k-points) to 3.2 min (8 atoms, 1,200 k-points) on 16 vCPUs (AMD EPYC), summing to 18 min.", "phonopy, phonon spectrum and thermal properties from given force constants (2 atoms): 1 s on 4 vCPUs (AMD EPYC).", "phonopy, phonon density of states from given force constants (2 atoms): 2 s on 4 vCPUs (AMD EPYC).", "phonopy, phonon dispersion from given force constants (2 atoms): 2 s on 4 vCPUs (AMD EPYC).", "Together these used 4.9 vCPU-hours."]}}